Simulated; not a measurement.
{"formula": "SrZnSb2", "space_group": "P4/nmm", "property": "orbital make-up of the electronic states", "method": {"name": "r²SCAN+rVV10, with Löwdin's projections of the states", "program": "our DFT code", "known_error": "In our tests on 61 crystals, our DFT code and VASP agreed within 0.05 eV on a centre and 1 point on a share nine times in ten, but another choice of orbitals often changes a share by 10 to 60% of itself, and typically moves a centre by 0.1 eV, or by 0.3 for an early metal's d and 0.7 for a metal's p."}, "notes": ["Our DFT code projects the states on free atoms' orbitals, made orthogonal by Löwdin's method, and our own script averages over energy, so counts and shares are approximate.", "A shell's centre is the mean energy of the middle 80% of its filled states, over all its element's atoms, and its marks are the means around their 10% and 90% points. Its count includes its share of the bonds, so a formally empty shell has one too.", "In our tests against measurement (in arXiv:1505.05245 and arXiv:2007.11150), r²SCAN put the d states of Zn and Cd 1.6 to 3.2 eV too high.", "Energies are from the Fermi level, and states are counted down to −17 eV. A shell may have gaps between its marks, so its centre is a mean and needn't be a level. Weight in a distant band can pull a mark far out, and the centre too.", "Densities of states are of both spins, and are converged to about 5%, except beside narrow peaks and in dips. Those at the Fermi level are averaged over about 0.1 eV, so beside a steep edge they take in its tail.", "The rest of the states lies in shells that aren't named, such as most elements' outer s, or in no orbital, as between the atoms. Most metals' empty p shells aren't projected on, so their neighbours' counts and shares take in part of that weight.", "The empty d shell of Sr is projected on for the shares, and not for the counts.", "The d shell of Sr is wide enough to take in part of the neighbours' states, so its weight at the Fermi level can be too high.", "These states are calculated without spin–orbit coupling, which would split Sb 5p.", "The remaining notes are on the crystal's structure and ground state.", "A measured crystal that otherwise matches it is reported with a distortion to a lower symmetry, which the calculated one lacks."], "values": {"filled_shells": {"Zn 3d": {"electrons_per_atom": 10.0, "centre_eV": -7.93, "lower_mark_eV": -8.1, "upper_mark_eV": -7.7}, "Sb 5s": {"electrons_per_atom": 1.8, "centre_eV": -9.32, "lower_mark_eV": -10.9, "upper_mark_eV": -5.1}, "Sb 5p": {"electrons_per_atom": 4.2, "centre_eV": -2.64, "lower_mark_eV": -5.8, "upper_mark_eV": -0.9}}, "states_at_the_fermi_level_per_eV_per_atom": 0.13, "mean_states_per_eV_per_atom_in_ranges_from_the_fermi_level": {"−1.5 to 0 eV": 0.42, "−0.3 to 0 eV": 0.17, "0 to 0.3 eV": 0.088, "0 to 1.5 eV": 0.18}, "shares_at_the_fermi_level_percent": {"Sb 5p": 60, "Sr 4d": 26, "Sb 5s": 7, "the rest": 7}, "states_at_the_fermi_level_per_eV_per_atom_of_its_element": {"Sr 4d": 0.13, "Zn 3d": 0.001, "Sb 5s": 0.017, "Sb 5p": 0.15}}, "structure": {"origin_choice": 2, "cell": {"a": 4.38, "c": 11.442}, "sites": [["Sr", "2c", 0.25, 0.25, 0.2688], ["Zn", "2a", 0.75, 0.25, 0], ["Sb", "2b", 0.75, 0.25, 0.5], ["Sb", "2c", 0.25, 0.25, 0.8553]], "relaxed_in": "r²SCAN+rVV10", "starting_structure": "a calculated one from the Alexandria database"}, "ground_state": {"method": "r²SCAN+rVV10", "program": "our DFT code", "energy_above_hull_meV_per_atom": 0, "magnetic_order": "none"}, "notes_on_the_results": {"notes": ["Within 1.5 eV of the Fermi level the density of states, per eV and atom and averaged over about 0.1 eV, is highest (0.84) at −1.45 eV. Within 1.5 eV of the Fermi level it is lowest (0.062) at +0.05 eV."]}, "run_times": {"this_property": ["Our DFT code, r²SCAN+rVV10 single point with density of states, 2 runs (8 atoms, 192 k-points, 1,350-point k-mesh for the density of states): 16 to 17 s each on 16 vCPUs (AMD EPYC).", "Of these, the runs added for the analysis of the shells (methods run: r²SCAN+rVV10) used 4.5 vCPU-minutes.", "Of these, the runs added for the analysis of the Fermi level (methods run: r²SCAN+rVV10) used 4.3 vCPU-minutes.", "A calculation may also rest on runs that weren't added for it."]}}